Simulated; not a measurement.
{"formula": "Gd2Ni2In", "space_group": "Cmmm", "property": "a calculation that gave no result", "of": {"calculation": "the Boltzmann equation for a magnet"}, "method": {"name": "An attempt at harmonic phonons and their coupling to each spin's electrons by linear response in PBEsol, without spin–orbit coupling, and then at the Boltzmann equation", "program": "dft"}, "notes": ["The remaining notes are on the crystal's structure and ground state.", "r²SCAN can choose the wrong magnetic order in a metal."], "caution": "The crystal's structure or ground state is in some doubt; see the notes after the results.", "structure": {"cell": {"a": 3.902, "b": 14.232, "c": 3.727}, "sites": [["Gd", "4i", 0, 0.1375, 0], ["Ni", "4j", 0, 0.3004, 0.5], ["In", "2c", 0.5, 0, 0.5]], "relaxed_in": "r²SCAN", "starting_structure": "a calculated one from the Materials Project"}, "ground_state": {"method": "r²SCAN", "program": "dft", "energy_above_hull_meV_per_atom": 0, "magnetic_order": "antiferromagnetic"}, "notes_on_the_results": {"notes": ["No value is given. The calculation couldn't be completed. There were 2 runs, in which the phonons' mesh, the k-points and the Fermi surface's mesh stood for supercells of the following widths. At 12, 35 and 93 Å, the run couldn't be completed. At 14, 28 and 113 Å, the same happened. For the linear response, the crystal was first relaxed again in PBEsol, where its volume is 3.3% smaller. The moments within its atoms' spheres are 2% below the ground state's. PBEsol treats the f electrons of Gd as ordinary band electrons, which is wrong where they are nearly localised.", "The remaining notes are on the crystal's structure and ground state.", "Learned potentials relaxed some other structures of this formula and put them higher, and DFT didn't calculate them, so one may still be lower."]}, "run_times": {"this_calculation": ["PBEsol single point (10 atoms, 48 k-points, spin-polarised): 15 s on 4 vCPUs (Intel Xeon).", "PBEsol single point (10 atoms, 540 k-points, spin-polarised): 25 s on 16 vCPUs (Intel Xeon).", "PBEsol relaxation (10 atoms, 192 k-points, spin-polarised, 5 steps): 19 s on 16 vCPUs (Intel Xeon).", "PBEsol DFPT electron–phonon coupling with its ground state and Boltzmann resistivity, stopped by an error, 2 runs (10 atoms, spin-polarised): 68 min (120 k-points, 15-point q-mesh) and 77 min (243 k-points, 9-point q-mesh) on 60 vCPUs (Intel Xeon).", "Together these used 145 vCPU-hours."]}}